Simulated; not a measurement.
{"formula": "RbTl2NpCl6", "space_group": "R3", "property": "band gap", "method": {"name": "HSE06, without phonons or spin–orbit coupling", "program": "dft", "known_error": "We have no test on such magnets, and in our tests on four magnetic dioxides of actinides HSE06 missed the measured gap by 0.3 eV on average."}, "notes": ["The least direct gap is taken within one spin.", "Spin–orbit coupling, which is left out, splits a partly filled f shell, and may change this gap markedly.", "Coordinates of k are in the reciprocal axes of the conventional cell.", "The remaining notes are on the crystal's structure and ground state.", "A partly filled 5f shell has several states in r²SCAN, and a calculation can end in one that is up to 0.1 eV per atom above the lowest, with another gap and another ranking of the magnetic orders.", "The ground state's moments on neptunium are the spins alone, without the orbital moments that spin–orbit coupling brings. The real moments on neptunium, and their order, may be quite different, or they may vanish.", "r²SCAN puts the filled 5f levels of neptunium too high and the empty ones too low, so the real gap may be much wider than r²SCAN's, as it was by 1.5 to 2 eV in our tests of three dioxides.", "r²SCAN+rVV10 can choose the wrong magnetic order, or give one to a crystal that really has none."], "caution": "The crystal's structure or ground state is in some doubt; see the notes after the results.", "values": {"band_gap_eV": 3.66, "gap_type": "indirect, but nearly direct", "valence_top_at": "Γ", "conduction_bottom_at": "zone-boundary point k = (0, 0.5, 1)", "least_direct_gap_eV": 3.67, "least_direct_gap_at": "zone-boundary point k = (0, 0.5, 1)", "band_gap_with_spin_orbit_eV": null}, "structure": {"cell": {"a": 7.964, "c": 18.542}, "sites": [["Rb", "3a", 0, 0, 0], ["Tl", "3a", 0, 0, 0.2265], ["Tl", "3a", 0, 0, 0.7426], ["Np", "3a", 0, 0, 0.518], ["Cl", "9b", -0.0052, 0.7358, 0.616], ["Cl", "9b", 0.0696, 0.3449, 0.1112]], "relaxed_in": "r²SCAN+rVV10", "starting_structure": "a calculated one from the Alexandria database"}, "ground_state": {"method": "r²SCAN+rVV10", "program": "dft", "energy_above_hull_meV_per_atom": 67, "band_gap_eV": 1.91, "band_gap_with_spin_orbit_eV": 1.79, "magnetic_order": "ferromagnetic", "kind_of_order_is_decided_in_this_method": false}, "notes_on_the_results": {"notes": ["Both edges belong to the majority spin.", "HSE06 with spin–orbit coupling isn't set up here for magnets. The change that the coupling makes in r²SCAN+rVV10 would leave a gap of 3.54 eV, but what it does to this partly filled shell there needn't hold in HSE06.", "The remaining notes are on the crystal's structure and ground state.", "The crystal's relaxation moved far from the starting structure.", "The magnetic order is undecided, since the lowest states are too close to rank with confidence. The spins lie 7.7 Å or more apart and hardly couple, so they would be paramagnetic at all but the lowest temperatures."]}, "run_times": {"this_property": ["HSE06 single point with band energies, 2 runs (10 atoms, 3×3×3 k-mesh, bands at 5 k-points, spin-polarised): 4.0 to 5.6 min each on 16 vCPUs (Intel Xeon).", "PBEsol+U single point, 3 runs (10 atoms, 2×2×2 k-mesh, spin-polarised): 13 to 52 s each on 4 vCPUs (Intel Xeon), summing to 93 s.", "PBEsol+U search for the lowest filling of the orbitals (10 atoms, 2×2×2 k-mesh, spin-polarised, light settings): 2.4 min on 4 vCPUs (Intel Xeon).", "Together these used 2.8 vCPU-hours."]}}